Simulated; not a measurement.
{"material": "amorphous Si₀.₅Sr₀.₅O₁.₀₉N₀.₂₇ on GaN", "family": "amorphous insulators on GaN and silicon carbide", "design": {"channel": "GaN", "host": "Si", "guest": "Sr", "share": 0.5, "nitrogen": 0.2}, "what": "one periodic stack of amorphous Si₀.₅Sr₀.₅O₁.₀₉N₀.₂₇ and GaN(0001), with two interfaces", "formula": "Ga120Sr25H18N136O60Si25", "method": "Quenched from the melt with the learned potential PET-MAD, and partly relaxed in r²SCAN with the channel's inner planes held. The barriers use this stack's line-up, HSE06 edges for the channel, and dielectric-dependent PBE0 edges for the vibrating glass. The channel is two mirrored halves, whose backs are capped with hydrogen and face each other across a gap.", "check_against_measurements": {"summary": "Barriers for holes were compared with 18 photoemission values from three groups, mostly of simple oxides on GaN. A change of insulator within one group's values was 0.63 eV off, against 1.03 eV for predicting no change, but among the metal oxides alone it was hardly better than predicting no change. Barriers for electrons failed the same check (1.6 eV off, no better than no change), and oxynitrides, the interface's own dipole and the other properties are unchecked.", "properties": {"barrier for holes": {"bar": "missed, with an error in a change of 0.63 eV, where 0.5 was allowed and predicting no change gives 1.03", "least_change_taken_as_resolved": "0.65 eV"}}, "failed": {"barrier for electrons": "an error in a change of 1.63 eV, against a bar of 0.50 and 1.60 for predicting no change"}}, "caveats": ["By our own rule, a cell is partly crystallised if its cations' strongest Bragg peak is over half a perfect crystal's. Glassy ones have 0.15 to 0.4 of it, and some lie between.", "The hybrid's gaps of these glasses can miss those of real films by about 2 eV either way. Silica's is 9.9 eV against a measured 8.9 (Afanas'ev and Stesmans, 2000), and MgO's barriers on GaN are 2.3 eV for holes and 0.1 for electrons, against a measured 1.2 and 2.8 (Supardan and colleagues, 2019)."], "caution": "Some of these results are doubtful; see the notes after them.", "against_photoemission": "This very pair wasn't compared. In the check's SiO₂ on GaN, the barrier for holes is within 0.1 eV of the median of 2 series of measurements (whose values span 1.2 eV). Nitrogen moves the valence edge, and this design may miss by another amount.", "quench_ps": 13.8, "partly_crystallised": false, "strongest_bragg_peak_of_the_cations": 0.192, "barriers_ev": {"electrons": 1.592, "holes": 0.85}, "r2scan_gap_at_one_k_point_ev": 1.215, "largest_force_left_ev_angstrom": 0.132, "structure_from_learned_potential": {"lattice_angstrom": [[9.567, 5.524, 0.0], [-9.567, 5.524, 0.0], [0.0, 0.0, 49.552]], "sites_fractional": [["Ga", 0.9997, 0.5002, 0.5631], ["Ga", 0.1752, 0.8336, 0.5681], ["Ga", 0.0053, 0.0078, 0.5588], ["Ga", 0.1704, 0.3415, 0.5678], ["Ga", 0.3403, 0.6711, 0.5667], ["Ga", 0.3193, 0.1564, 0.567], ["Ga", 0.51, 0.5035, 0.5664], ["Ga", 0.6721, 0.8382, 0.5689], ["Ga", 0.4969, 0.9994, 0.5699], ["Ga", 0.6679, 0.3358, 0.5676], ["Ga", 0.8352, 0.667, 0.5663], ["Ga", 0.838, 0.1694, 0.5615], ["N", 0.17, 0.6675, 0.5532], ["N", 0.3333, 0.9984, 0.5532], ["N", 0.1674, 0.1769, 0.5517], ["N", 0.3414, 0.5038, 0.5546], ["N", 0.5067, 0.8391, 0.5539], ["N", 0.4948, 0.3274, 0.5549], ["N", 0.6729, 0.673, 0.5532], ["N", 0.8346, 0.999, 0.5516], ["N", 0.665, 0.1674, 0.5547], ["N", 0.8313, 0.5009, 0.5524], ["N", 0.006, 0.8367, 0.5555], ["N", 0.0062, 0.3373, 0.5509], ["Ga", 0.1681, 0.6673, 0.5139], ["Ga", 0.334, 0.9996, 0.5143], ["Ga", 0.1691, 0.1704, 0.5127], ["Ga", 0.3346, 0.5008, 0.5146], ["Ga", 0.5014, 0.8349, 0.5148], ["Ga", 0.4992, 0.3324, 0.5148], ["Ga", 0.6672, 0.6681, 0.5142], ["Ga", 0.8311, 0.9984, 0.5125], ["Ga", 0.6641, 0.1662, 0.5145], ["Ga", 0.8321, 0.4993, 0.5135], ["Ga", 0.0011, 0.8316, 0.5137], ["Ga", 0.002, 0.3342, 0.5127], ["N", 0.0, 0.5, 0.5009], ["N", 0.1667, 0.8333, 0.5009], ["N", 0.0, 0.0, 0.5009], ["N", 0.1667, 0.3333, 0.5009], ["N", 0.3333, 0.6667, 0.5009], ["N", 0.3333, 0.1667, 0.5009], ["N", 0.5, 0.5, 0.5009], ["N", 0.6667, 0.8333, 0.5009], ["N", 0.5, 0.0, 0.5009], ["N", 0.6667, 0.3333, 0.5009], ["N", 0.8333, 0.6667, 0.5009], ["N", 0.8333, 0.1667, 0.5009], ["Ga", 0.0, 0.5, 0.4614], ["Ga", 0.1667, 0.8333, 0.4614], ["Ga", 0.0, 0.0, 0.4614], ["Ga", 0.1667, 0.3333, 0.4614], ["Ga", 0.3333, 0.6667, 0.4614], ["Ga", 0.3333, 0.1667, 0.4614], ["Ga", 0.5, 0.5, 0.4614], ["Ga", 0.6667, 0.8333, 0.4614], ["Ga", 0.5, 0.0, 0.4614], ["Ga", 0.6667, 0.3333, 0.4614], ["Ga", 0.8333, 0.6667, 0.4614], ["Ga", 0.8333, 0.1667, 0.4614], ["N", 0.1667, 0.6667, 0.4485], ["N", 0.3333, 1.0, 0.4485], ["N", 0.1667, 0.1667, 0.4485], ["N", 0.3333, 0.5, 0.4485], ["N", 0.5, 0.8333, 0.4485], ["N", 0.5, 0.3333, 0.4485], ["N", 0.6667, 0.6667, 0.4485], ["N", 0.8333, 1.0, 0.4485], ["N", 0.6667, 0.1667, 0.4485], ["N", 0.8333, 0.5, 0.4485], ["N", 0.0, 0.8333, 0.4485], ["N", 1.0, 0.3333, 0.4485], ["Ga", 0.1667, 0.6667, 0.409], ["Ga", 0.3333, 1.0, 0.409], ["Ga", 0.1667, 0.1667, 0.409], ["Ga", 0.3333, 0.5, 0.409], ["Ga", 0.5, 0.8333, 0.409], ["Ga", 0.5, 0.3333, 0.409], ["Ga", 0.6667, 0.6667, 0.409], ["Ga", 0.8333, 1.0, 0.409], ["Ga", 0.6667, 0.1667, 0.409], ["Ga", 0.8333, 0.5, 0.409], ["Ga", 0.0, 0.8333, 0.409], ["Ga", 1.0, 0.3333, 0.409], ["N", 0.0, 0.5, 0.3961], ["N", 0.1667, 0.8333, 0.3961], ["N", 0.0, 0.0, 0.3961], ["N", 0.1667, 0.3333, 0.3961], ["N", 0.3333, 0.6667, 0.3961], ["N", 0.3333, 0.1667, 0.3961], ["N", 0.5, 0.5, 0.3961], ["N", 0.6667, 0.8333, 0.3961], ["N", 0.5, 0.0, 0.3961], ["N", 0.6667, 0.3333, 0.3961], ["N", 0.8333, 0.6667, 0.3961], ["N", 0.8333, 0.1667, 0.3961], ["Ga", 0.0, 0.5, 0.3566], ["Ga", 0.1667, 0.8333, 0.3566], ["Ga", 0.0, 0.0, 0.3566], ["Ga", 0.1667, 0.3333, 0.3566], ["Ga", 0.3333, 0.6667, 0.3566], ["Ga", 0.3333, 0.1667, 0.3566], ["Ga", 0.5, 0.5, 0.3566], ["Ga", 0.6667, 0.8333, 0.3566], ["Ga", 0.5, 0.0, 0.3566], ["Ga", 0.6667, 0.3333, 0.3566], ["Ga", 0.8333, 0.6667, 0.3566], ["Ga", 0.8333, 0.1667, 0.3566], ["N", 0.1667, 0.6667, 0.3437], ["N", 0.3333, 1.0, 0.3437], ["N", 0.1667, 0.1667, 0.3437], ["N", 0.3333, 0.5, 0.3437], ["N", 0.5, 0.8333, 0.3437], ["N", 0.5, 0.3333, 0.3437], ["N", 0.6667, 0.6667, 0.3437], ["N", 0.8333, 1.0, 0.3437], ["N", 0.6667, 0.1667, 0.3437], ["N", 0.8333, 0.5, 0.3437], ["N", 0.0, 0.8333, 0.3437], ["N", 1.0, 0.3333, 0.3437], ["H", 0.3333, 1.0, 0.3231], ["H", 0.1667, 0.1667, 0.3231], ["H", 0.3333, 0.5, 0.3231], ["H", 0.5, 0.8333, 0.3231], ["H", 0.6667, 0.6667, 0.3231], ["H", 0.6667, 0.1667, 0.3231], ["H", 0.8333, 0.5, 0.3231], ["H", 0.0, 0.8333, 0.3231], ["H", 1.0, 0.3333, 0.3231], ["Ga", 0.99, 0.4918, 0.998], ["Ga", 0.1603, 0.8267, 0.0003], ["Ga", 0.0115, 0.0173, 0.9978], ["Ga", 0.1805, 0.3407, 0.0004], ["Ga", 0.3292, 0.6682, 0.0086], ["Ga", 0.3303, 0.16, 0.0001], ["Ga", 0.4705, 0.4775, 0.9998], ["Ga", 0.6632, 0.8238, 0.996], ["Ga", 0.4971, 0.9999, 0.001], ["Ga", 0.6579, 0.33, 0.9993], ["Ga", 0.8284, 0.6645, 0.001], ["Ga", 0.8312, 0.1671, 0.9976], ["N", 0.1567, 0.6582, 0.0138], ["N", 0.3273, 0.9915, 0.0135], ["N", 0.171, 0.1697, 0.0147], ["N", 0.3316, 0.5075, 0.0173], ["N", 0.5016, 0.8343, 0.012], ["N", 0.4946, 0.3273, 0.0137], ["N", 0.6528, 0.6542, 0.0108], ["N", 0.8313, 0.9977, 0.0094], ["N", 0.6662, 0.1652, 0.013], ["N", 0.8272, 0.4956, 0.0132], ["N", 0.9982, 0.8396, 0.012], ["N", 0.0028, 0.3306, 0.0107], ["Ga", 0.163, 0.6652, 0.0534], ["Ga", 0.3323, 0.9993, 0.0525], ["Ga", 0.1671, 0.1664, 0.0529], ["Ga", 0.3334, 0.4991, 0.0551], ["Ga", 0.503, 0.8356, 0.0528], ["Ga", 0.4998, 0.3326, 0.0525], ["Ga", 0.6641, 0.6647, 0.0512], ["Ga", 0.8338, 0.0001, 0.0507], ["Ga", 0.6677, 0.1675, 0.0522], ["Ga", 0.8322, 0.499, 0.0522], ["Ga", 0.0, 0.8354, 0.0518], ["Ga", 0.0008, 0.3332, 0.0513], ["N", 0.0, 0.5, 0.0653], ["N", 0.1667, 0.8333, 0.0653], ["N", 0.0, 0.0, 0.0653], ["N", 0.1667, 0.3333, 0.0653], ["N", 0.3333, 0.6667, 0.0653], ["N", 0.3333, 0.1667, 0.0653], ["N", 0.5, 0.5, 0.0653], ["N", 0.6667, 0.8333, 0.0653], ["N", 0.5, 0.0, 0.0653], ["N", 0.6667, 0.3333, 0.0653], ["N", 0.8333, 0.6667, 0.0653], ["N", 0.8333, 0.1667, 0.0653], ["Ga", 0.0, 0.5, 0.1048], ["Ga", 0.1667, 0.8333, 0.1048], ["Ga", 0.0, 0.0, 0.1048], ["Ga", 0.1667, 0.3333, 0.1048], ["Ga", 0.3333, 0.6667, 0.1048], ["Ga", 0.3333, 0.1667, 0.1048], ["Ga", 0.5, 0.5, 0.1048], ["Ga", 0.6667, 0.8333, 0.1048], ["Ga", 0.5, 0.0, 0.1048], ["Ga", 0.6667, 0.3333, 0.1048], ["Ga", 0.8333, 0.6667, 0.1048], ["Ga", 0.8333, 0.1667, 0.1048], ["N", 0.1667, 0.6667, 0.1177], ["N", 0.3333, 1.0, 0.1177], ["N", 0.1667, 0.1667, 0.1177], ["N", 0.3333, 0.5, 0.1177], ["N", 0.5, 0.8333, 0.1177], ["N", 0.5, 0.3333, 0.1177], ["N", 0.6667, 0.6667, 0.1177], ["N", 0.8333, 1.0, 0.1177], ["N", 0.6667, 0.1667, 0.1177], ["N", 0.8333, 0.5, 0.1177], ["N", 0.0, 0.8333, 0.1177], ["N", 1.0, 0.3333, 0.1177], ["Ga", 0.1667, 0.6667, 0.1572], ["Ga", 0.3333, 1.0, 0.1572], ["Ga", 0.1667, 0.1667, 0.1572], ["Ga", 0.3333, 0.5, 0.1572], ["Ga", 0.5, 0.8333, 0.1572], ["Ga", 0.5, 0.3333, 0.1572], ["Ga", 0.6667, 0.6667, 0.1572], ["Ga", 0.8333, 1.0, 0.1572], ["Ga", 0.6667, 0.1667, 0.1572], ["Ga", 0.8333, 0.5, 0.1572], ["Ga", 0.0, 0.8333, 0.1572], ["Ga", 1.0, 0.3333, 0.1572], ["N", 0.0, 0.5, 0.1702], ["N", 0.1667, 0.8333, 0.1702], ["N", 0.0, 0.0, 0.1702], ["N", 0.1667, 0.3333, 0.1702], ["N", 0.3333, 0.6667, 0.1702], ["N", 0.3333, 0.1667, 0.1702], ["N", 0.5, 0.5, 0.1702], ["N", 0.6667, 0.8333, 0.1702], ["N", 0.5, 0.0, 0.1702], ["N", 0.6667, 0.3333, 0.1702], ["N", 0.8333, 0.6667, 0.1702], ["N", 0.8333, 0.1667, 0.1702], ["Ga", 0.0, 0.5, 0.2097], ["Ga", 0.1667, 0.8333, 0.2097], ["Ga", 0.0, 0.0, 0.2097], ["Ga", 0.1667, 0.3333, 0.2097], ["Ga", 0.3333, 0.6667, 0.2097], ["Ga", 0.3333, 0.1667, 0.2097], ["Ga", 0.5, 0.5, 0.2097], ["Ga", 0.6667, 0.8333, 0.2097], ["Ga", 0.5, 0.0, 0.2097], ["Ga", 0.6667, 0.3333, 0.2097], ["Ga", 0.8333, 0.6667, 0.2097], ["Ga", 0.8333, 0.1667, 0.2097], ["N", 0.1667, 0.6667, 0.2226], ["N", 0.3333, 1.0, 0.2226], ["N", 0.1667, 0.1667, 0.2226], ["N", 0.3333, 0.5, 0.2226], ["N", 0.5, 0.8333, 0.2226], ["N", 0.5, 0.3333, 0.2226], ["N", 0.6667, 0.6667, 0.2226], ["N", 0.8333, 1.0, 0.2226], ["N", 0.6667, 0.1667, 0.2226], ["N", 0.8333, 0.5, 0.2226], ["N", 0.0, 0.8333, 0.2226], ["N", 1.0, 0.3333, 0.2226], ["H", 0.3333, 1.0, 0.2432], ["H", 0.1667, 0.1667, 0.2432], ["H", 0.3333, 0.5, 0.2432], ["H", 0.5, 0.8333, 0.2432], ["H", 0.6667, 0.6667, 0.2432], ["H", 0.6667, 0.1667, 0.2432], ["H", 0.8333, 0.5, 0.2432], ["H", 0.0, 0.8333, 0.2432], ["H", 1.0, 0.3333, 0.2432], ["O", 0.0242, 0.9002, 0.8256], ["Sr", 0.4286, 0.1947, 0.6299], ["O", 0.6025, 0.2866, 0.6918], ["O", 0.1562, 0.9422, 0.8717], ["Sr", 0.2123, 0.8749, 0.6916], ["Si", 0.7227, 0.718, 0.8744], ["Sr", 0.5258, 0.394, 0.7669], ["O", 0.5201, 0.2847, 0.8633], ["Si", 0.9701, 0.1982, 0.8531], ["O", 0.7478, 0.7515, 0.6808], ["N", 0.7835, 0.558, 0.707], ["Sr", 0.6937, 0.0541, 0.6287], ["O", 0.8781, 0.8739, 0.8731], ["Sr", 0.5431, 0.8708, 0.7141], ["O", 0.9704, 0.731, 0.6661], ["O", 0.091, 0.3668, 0.8494], ["Sr", 0.5455, 0.6838, 0.6345], ["Si", 0.8535, 0.6545, 0.7363], ["Si", 0.1314, 0.5256, 0.8601], ["Sr", 0.6512, 0.901, 0.826], ["O", 0.7217, 0.9711, 0.6711], ["N", 0.9438, 0.4811, 0.9597], ["O", 0.0711, 0.1055, 0.962], ["N", 0.3346, 0.1476, 0.9613], ["N", 0.6511, 0.2899, 0.7406], ["O", 0.4499, 0.0264, 0.7129], ["O", 0.8458, 0.6489, 0.604], ["O", 0.8621, 0.6802, 0.9646], ["Sr", 0.0271, 0.5812, 0.6407], ["Si", 0.2307, 0.226, 0.7289], ["O", 0.6861, 0.4208, 0.8019], ["O", 0.9665, 0.8229, 0.7304], ["O", 0.3564, 0.6997, 0.6035], ["O", 0.3378, 0.7489, 0.7483], ["N", 0.3181, 0.7859, 0.6513], ["N", 0.243, 0.2889, 0.9203], ["O", 0.9232, 0.5913, 0.7563], ["Si", 0.7107, 0.7692, 0.7723], ["N", 0.316, 0.3871, 0.9714], ["O", 0.4838, 0.9077, 0.8637], ["N", 0.3829, 0.2293, 0.7282], ["O", 0.8885, 0.3816, 0.7098], ["Sr", 0.5341, 0.4546, 0.8344], ["O", 0.0825, 0.3769, 0.7775], ["Si", 0.223, 0.3734, 0.6355], ["O", 0.0591, 0.5961, 0.8416], ["Sr", 0.3162, 0.179, 0.888], ["Si", 0.03, 0.9498, 0.8566], ["Si", 0.1374, 0.1302, 0.6717], ["N", 0.4649, 0.9894, 0.6079], ["Sr", 0.6325, 0.1712, 0.8789], ["N", 0.0035, 0.7112, 0.9194], ["O", 0.237, 0.0998, 0.6001], ["O", 0.9749, 0.9908, 0.6703], ["Sr", 0.8782, 0.6486, 0.8133], ["O", 0.0983, 0.0916, 0.7467], ["O", 0.8776, 0.1345, 0.8257], ["O", 0.3033, 0.641, 0.8586], ["Sr", 0.4779, 0.5654, 0.9309], ["Sr", 0.0305, 0.3168, 0.9187], ["O", 0.9185, 0.3125, 0.6416], ["O", 0.7166, 0.6545, 0.7517], ["O", 0.2084, 0.4948, 0.6535], ["O", 0.3763, 0.3989, 0.6415], ["Si", 0.9784, 0.3254, 0.6113], ["O", 0.2663, 0.375, 0.745], ["Sr", 0.1117, 0.543, 0.7366], ["Si", 0.4173, 0.7404, 0.7744], ["Sr", 0.9438, 0.2379, 0.685], ["Si", 0.4798, 0.1477, 0.9501], ["Si", 0.2421, 0.4098, 0.7771], ["O", 0.7899, 0.3167, 0.9163], ["N", 0.6339, 0.2965, 0.9608], ["O", 0.651, 0.808, 0.9591], ["O", 0.8734, 0.1758, 0.5975], ["O", 0.4278, 0.8285, 0.8009], ["N", 0.6972, 0.5321, 0.6507], ["Sr", 0.0584, 0.1092, 0.7995], ["Si", 0.7434, 0.3816, 0.7123], ["O", 0.8646, 0.9147, 0.7687], ["O", 0.4349, 0.6557, 0.6827], ["O", 0.435, 0.7485, 0.9074], ["O", 0.1787, 0.8001, 0.6061], ["O", 0.0694, 0.1193, 0.8549], ["Sr", 0.8733, 0.5355, 0.8882], ["Si", 0.8207, 0.921, 0.6852], ["O", 0.702, 0.8635, 0.605], ["O", 0.2914, 0.3217, 0.7957], ["O", 0.7024, 0.6715, 0.9058], ["O", 0.2329, 0.0654, 0.6625], ["Si", 0.337, 0.8267, 0.6177], ["N", 0.5819, 0.7238, 0.8627], ["Sr", 0.6295, 0.97, 0.9332], ["O", 0.1392, 0.7637, 0.965], ["Si", 0.8069, 0.641, 0.6745], ["O", 0.4669, 0.1017, 0.918], ["O", 0.4821, 0.007, 0.9635], ["O", 0.6933, 0.7206, 0.8027], ["Si", 0.2425, 0.2314, 0.9515], ["O", 0.9678, 0.4571, 0.5989], ["O", 0.3595, 0.5747, 0.7819], ["Si", 0.6983, 0.5178, 0.6167], ["Sr", 0.4698, 0.4417, 0.6871], ["Sr", 0.8178, 0.3395, 0.7793], ["O", 0.7579, 0.618, 0.8557], ["Sr", 0.2667, 0.8354, 0.8359], ["Si", 0.4553, 0.7525, 0.8746], ["O", 0.0873, 0.5146, 0.891], ["N", 0.1712, 0.2327, 0.6984], ["O", 0.5697, 0.5309, 0.6023], ["O", 0.1835, 0.6368, 0.6935], ["Si", 0.5058, 0.1882, 0.7197], ["Si", 0.2935, 0.647, 0.6707], ["Si", 0.9432, 0.9579, 0.7383], ["Sr", 0.2539, 0.8284, 0.9189], ["Si", 0.9837, 0.6522, 0.9506], ["O", 0.8191, 0.1953, 0.9595], ["Si", 0.7934, 0.3281, 0.9489], ["Sr", 0.8986, 0.8541, 0.9302], ["N", 0.1489, 0.3647, 0.6051], ["Sr", 0.038, 0.9096, 0.6246], ["O", 0.585, 0.7985, 0.7632], ["O", 0.8765, 0.1723, 0.8795], ["O", 0.6666, 0.3622, 0.6055], ["O", 0.1115, 0.216, 0.6474], ["N", 0.8401, 0.9786, 0.7172]]}, "structure_after_r2scan": {"lattice_angstrom": [[9.567, 5.524, 0.0], [-9.567, 5.524, 0.0], [0.0, 0.0, 49.552]], "sites_fractional": [["Ga", 0.9995, 0.499, 0.5634], ["Ga", 0.1752, 0.8325, 0.5681], ["Ga", 0.0048, 0.0072, 0.5594], ["Ga", 0.1699, 0.3407, 0.5681], ["Ga", 0.34, 0.6703, 0.5665], ["Ga", 0.3196, 0.1557, 0.5672], ["Ga", 0.51, 0.5026, 0.5664], ["Ga", 0.6715, 0.8372, 0.5688], ["Ga", 0.4969, 0.9986, 0.5699], ["Ga", 0.6683, 0.3354, 0.5676], ["Ga", 0.835, 0.6663, 0.5665], ["Ga", 0.8375, 0.1687, 0.5617], ["N", 0.1694, 0.6663, 0.5533], ["N", 0.333, 0.9976, 0.5532], ["N", 0.1675, 0.1761, 0.552], ["N", 0.3412, 0.5029, 0.5547], ["N", 0.5062, 0.8381, 0.5538], ["N", 0.4955, 0.3269, 0.5548], ["N", 0.6731, 0.672, 0.5532], ["N", 0.8344, 0.9988, 0.5517], ["N", 0.6651, 0.1672, 0.5546], ["N", 0.8318, 0.5006, 0.5525], ["N", 0.006, 0.8362, 0.5556], ["N", 0.0061, 0.3364, 0.551], ["Ga", 0.168, 0.6671, 0.514], ["Ga", 0.334, 0.9996, 0.5144], ["Ga", 0.1691, 0.1705, 0.513], ["Ga", 0.3345, 0.5006, 0.5147], ["Ga", 0.5013, 0.8349, 0.5148], ["Ga", 0.4992, 0.3323, 0.5149], ["Ga", 0.6673, 0.6681, 0.5143], ["Ga", 0.8311, 0.9984, 0.5127], ["Ga", 0.664, 0.1662, 0.5146], ["Ga", 0.8322, 0.4993, 0.5136], ["Ga", 0.0011, 0.8316, 0.5139], ["Ga", 0.0021, 0.3342, 0.5129], ["N", 0.0, 0.5, 0.5009], ["N", 0.1667, 0.8333, 0.5009], ["N", 0.0, 0.0, 0.5009], ["N", 0.1667, 0.3333, 0.5009], ["N", 0.3333, 0.6667, 0.5009], ["N", 0.3333, 0.1667, 0.5009], ["N", 0.5, 0.5, 0.5009], ["N", 0.6667, 0.8333, 0.5009], ["N", 0.5, 0.0, 0.5009], ["N", 0.6667, 0.3333, 0.5009], ["N", 0.8333, 0.6667, 0.5009], ["N", 0.8333, 0.1667, 0.5009], ["Ga", 0.0, 0.5, 0.4614], ["Ga", 0.1667, 0.8333, 0.4614], ["Ga", 0.0, 0.0, 0.4614], ["Ga", 0.1667, 0.3333, 0.4614], ["Ga", 0.3333, 0.6667, 0.4614], ["Ga", 0.3333, 0.1667, 0.4614], ["Ga", 0.5, 0.5, 0.4614], ["Ga", 0.6667, 0.8333, 0.4614], ["Ga", 0.5, 0.0, 0.4614], ["Ga", 0.6667, 0.3333, 0.4614], ["Ga", 0.8333, 0.6667, 0.4614], ["Ga", 0.8333, 0.1667, 0.4614], ["N", 0.1667, 0.6667, 0.4485], ["N", 0.3333, 1.0, 0.4485], ["N", 0.1667, 0.1667, 0.4485], ["N", 0.3333, 0.5, 0.4485], ["N", 0.5, 0.8333, 0.4485], ["N", 0.5, 0.3333, 0.4485], ["N", 0.6667, 0.6667, 0.4485], ["N", 0.8333, 1.0, 0.4485], ["N", 0.6667, 0.1667, 0.4485], ["N", 0.8333, 0.5, 0.4485], ["N", 0.0, 0.8333, 0.4485], ["N", 1.0, 0.3333, 0.4485], ["Ga", 0.1667, 0.6667, 0.409], ["Ga", 0.3333, 1.0, 0.409], ["Ga", 0.1667, 0.1667, 0.409], ["Ga", 0.3333, 0.5, 0.409], ["Ga", 0.5, 0.8333, 0.409], ["Ga", 0.5, 0.3333, 0.409], ["Ga", 0.6667, 0.6667, 0.409], ["Ga", 0.8333, 1.0, 0.409], ["Ga", 0.6667, 0.1667, 0.409], ["Ga", 0.8333, 0.5, 0.409], ["Ga", 0.0, 0.8333, 0.409], ["Ga", 1.0, 0.3333, 0.409], ["N", 0.0, 0.5, 0.3961], ["N", 0.1667, 0.8333, 0.3961], ["N", 0.0, 0.0, 0.3961], ["N", 0.1667, 0.3333, 0.3961], ["N", 0.3333, 0.6667, 0.3961], ["N", 0.3333, 0.1667, 0.3961], ["N", 0.5, 0.5, 0.3961], ["N", 0.6667, 0.8333, 0.3961], ["N", 0.5, 0.0, 0.3961], ["N", 0.6667, 0.3333, 0.3961], ["N", 0.8333, 0.6667, 0.3961], ["N", 0.8333, 0.1667, 0.3961], ["Ga", 0.0, 0.5, 0.3566], ["Ga", 0.1667, 0.8333, 0.3566], ["Ga", 0.0, 0.0, 0.3566], ["Ga", 0.1667, 0.3333, 0.3566], ["Ga", 0.3333, 0.6667, 0.3566], ["Ga", 0.3333, 0.1667, 0.3566], ["Ga", 0.5, 0.5, 0.3566], ["Ga", 0.6667, 0.8333, 0.3566], ["Ga", 0.5, 0.0, 0.3566], ["Ga", 0.6667, 0.3333, 0.3566], ["Ga", 0.8333, 0.6667, 0.3566], ["Ga", 0.8333, 0.1667, 0.3566], ["N", 0.1667, 0.6667, 0.3437], ["N", 0.3333, 1.0, 0.3437], ["N", 0.1667, 0.1667, 0.3437], ["N", 0.3333, 0.5, 0.3437], ["N", 0.5, 0.8333, 0.3437], ["N", 0.5, 0.3333, 0.3437], ["N", 0.6667, 0.6667, 0.3437], ["N", 0.8333, 1.0, 0.3437], ["N", 0.6667, 0.1667, 0.3437], ["N", 0.8333, 0.5, 0.3437], ["N", 0.0, 0.8333, 0.3437], ["N", 1.0, 0.3333, 0.3437], ["H", 0.3333, 1.0, 0.3231], ["H", 0.1667, 0.1667, 0.3231], ["H", 0.3333, 0.5, 0.3231], ["H", 0.5, 0.8333, 0.3231], ["H", 0.6667, 0.6667, 0.3231], ["H", 0.6667, 0.1667, 0.3231], ["H", 0.8333, 0.5, 0.3231], ["H", 0.0, 0.8333, 0.3231], ["H", 1.0, 0.3333, 0.3231], ["Ga", 0.9907, 0.4923, 0.9979], ["Ga", 0.1613, 0.8275, 0.9998], ["Ga", 0.0127, 0.0192, 0.9976], ["Ga", 0.1818, 0.3415, 0.0003], ["Ga", 0.3299, 0.6687, 0.0082], ["Ga", 0.3307, 0.1602, 0.9999], ["Ga", 0.4709, 0.478, 0.9994], ["Ga", 0.6661, 0.8259, 0.9961], ["Ga", 0.4982, 0.001, 0.0011], ["Ga", 0.6589, 0.3308, 0.9993], ["Ga", 0.8293, 0.6649, 0.0011], ["Ga", 0.8321, 0.168, 0.9979], ["N", 0.1574, 0.659, 0.0136], ["N", 0.3279, 0.9919, 0.0134], ["N", 0.1723, 0.1708, 0.0146], ["N", 0.3326, 0.5084, 0.0173], ["N", 0.5029, 0.8349, 0.0119], ["N", 0.4952, 0.3278, 0.0135], ["N", 0.6539, 0.655, 0.0108], ["N", 0.8334, 0.9996, 0.0098], ["N", 0.6671, 0.1663, 0.0131], ["N", 0.8281, 0.496, 0.0133], ["N", 0.9996, 0.841, 0.0119], ["N", 0.0038, 0.3317, 0.0109], ["Ga", 0.163, 0.6653, 0.0531], ["Ga", 0.3322, 0.9994, 0.0524], ["Ga", 0.1673, 0.1665, 0.0528], ["Ga", 0.3335, 0.4993, 0.0549], ["Ga", 0.503, 0.8357, 0.0526], ["Ga", 0.4998, 0.3327, 0.0524], ["Ga", 0.6639, 0.6645, 0.051], ["Ga", 0.8341, 0.0004, 0.0507], ["Ga", 0.6677, 0.1676, 0.0521], ["Ga", 0.8321, 0.4989, 0.0522], ["Ga", 0.0004, 0.8358, 0.0516], ["Ga", 0.0009, 0.3333, 0.0512], ["N", 0.0, 0.5, 0.0653], ["N", 0.1667, 0.8333, 0.0653], ["N", 0.0, 0.0, 0.0653], ["N", 0.1667, 0.3333, 0.0653], ["N", 0.3333, 0.6667, 0.0653], ["N", 0.3333, 0.1667, 0.0653], ["N", 0.5, 0.5, 0.0653], ["N", 0.6667, 0.8333, 0.0653], ["N", 0.5, 0.0, 0.0653], ["N", 0.6667, 0.3333, 0.0653], ["N", 0.8333, 0.6667, 0.0653], ["N", 0.8333, 0.1667, 0.0653], ["Ga", 0.0, 0.5, 0.1048], ["Ga", 0.1667, 0.8333, 0.1048], ["Ga", 0.0, 0.0, 0.1048], ["Ga", 0.1667, 0.3333, 0.1048], ["Ga", 0.3333, 0.6667, 0.1048], ["Ga", 0.3333, 0.1667, 0.1048], ["Ga", 0.5, 0.5, 0.1048], ["Ga", 0.6667, 0.8333, 0.1048], ["Ga", 0.5, 0.0, 0.1048], ["Ga", 0.6667, 0.3333, 0.1048], ["Ga", 0.8333, 0.6667, 0.1048], ["Ga", 0.8333, 0.1667, 0.1048], ["N", 0.1667, 0.6667, 0.1177], ["N", 0.3333, 1.0, 0.1177], ["N", 0.1667, 0.1667, 0.1177], ["N", 0.3333, 0.5, 0.1177], ["N", 0.5, 0.8333, 0.1177], ["N", 0.5, 0.3333, 0.1177], ["N", 0.6667, 0.6667, 0.1177], ["N", 0.8333, 1.0, 0.1177], ["N", 0.6667, 0.1667, 0.1177], ["N", 0.8333, 0.5, 0.1177], ["N", 0.0, 0.8333, 0.1177], ["N", 1.0, 0.3333, 0.1177], ["Ga", 0.1667, 0.6667, 0.1572], ["Ga", 0.3333, 1.0, 0.1572], ["Ga", 0.1667, 0.1667, 0.1572], ["Ga", 0.3333, 0.5, 0.1572], ["Ga", 0.5, 0.8333, 0.1572], ["Ga", 0.5, 0.3333, 0.1572], ["Ga", 0.6667, 0.6667, 0.1572], ["Ga", 0.8333, 1.0, 0.1572], ["Ga", 0.6667, 0.1667, 0.1572], ["Ga", 0.8333, 0.5, 0.1572], ["Ga", 0.0, 0.8333, 0.1572], ["Ga", 1.0, 0.3333, 0.1572], ["N", 0.0, 0.5, 0.1702], ["N", 0.1667, 0.8333, 0.1702], ["N", 0.0, 0.0, 0.1702], ["N", 0.1667, 0.3333, 0.1702], ["N", 0.3333, 0.6667, 0.1702], ["N", 0.3333, 0.1667, 0.1702], ["N", 0.5, 0.5, 0.1702], ["N", 0.6667, 0.8333, 0.1702], ["N", 0.5, 0.0, 0.1702], ["N", 0.6667, 0.3333, 0.1702], ["N", 0.8333, 0.6667, 0.1702], ["N", 0.8333, 0.1667, 0.1702], ["Ga", 0.0, 0.5, 0.2097], ["Ga", 0.1667, 0.8333, 0.2097], ["Ga", 0.0, 0.0, 0.2097], ["Ga", 0.1667, 0.3333, 0.2097], ["Ga", 0.3333, 0.6667, 0.2097], ["Ga", 0.3333, 0.1667, 0.2097], ["Ga", 0.5, 0.5, 0.2097], ["Ga", 0.6667, 0.8333, 0.2097], ["Ga", 0.5, 0.0, 0.2097], ["Ga", 0.6667, 0.3333, 0.2097], ["Ga", 0.8333, 0.6667, 0.2097], ["Ga", 0.8333, 0.1667, 0.2097], ["N", 0.1667, 0.6667, 0.2226], ["N", 0.3333, 1.0, 0.2226], ["N", 0.1667, 0.1667, 0.2226], ["N", 0.3333, 0.5, 0.2226], ["N", 0.5, 0.8333, 0.2226], ["N", 0.5, 0.3333, 0.2226], ["N", 0.6667, 0.6667, 0.2226], ["N", 0.8333, 1.0, 0.2226], ["N", 0.6667, 0.1667, 0.2226], ["N", 0.8333, 0.5, 0.2226], ["N", 0.0, 0.8333, 0.2226], ["N", 1.0, 0.3333, 0.2226], ["H", 0.3333, 1.0, 0.2432], ["H", 0.1667, 0.1667, 0.2432], ["H", 0.3333, 0.5, 0.2432], ["H", 0.5, 0.8333, 0.2432], ["H", 0.6667, 0.6667, 0.2432], ["H", 0.6667, 0.1667, 0.2432], ["H", 0.8333, 0.5, 0.2432], ["H", 0.0, 0.8333, 0.2432], ["H", 1.0, 0.3333, 0.2432], ["O", 0.0311, 0.8926, 0.8269], ["Sr", 0.4315, 0.1929, 0.6305], ["O", 0.6065, 0.2832, 0.6913], ["O", 0.1553, 0.9333, 0.8739], ["Sr", 0.2166, 0.8747, 0.6921], ["Si", 0.7173, 0.7083, 0.8744], ["Sr", 0.5274, 0.39, 0.766], ["O", 0.5185, 0.2724, 0.862], ["Si", 0.9697, 0.1874, 0.8541], ["O", 0.75, 0.7498, 0.6819], ["N", 0.7842, 0.5543, 0.707], ["Sr", 0.6931, 0.0487, 0.6296], ["O", 0.8756, 0.8627, 0.8734], ["Sr", 0.5461, 0.8648, 0.7143], ["O", 0.9711, 0.7283, 0.6664], ["O", 0.0897, 0.3563, 0.8505], ["Sr", 0.5425, 0.6795, 0.6345], ["Si", 0.8564, 0.6504, 0.7362], ["Si", 0.1269, 0.5168, 0.8599], ["Sr", 0.6527, 0.8932, 0.8269], ["O", 0.7263, 0.971, 0.6723], ["N", 0.9445, 0.4801, 0.9596], ["O", 0.0726, 0.108, 0.962], ["N", 0.3351, 0.1483, 0.9611], ["N", 0.6543, 0.2851, 0.7401], ["O", 0.456, 0.0222, 0.7122], ["O", 0.8453, 0.6484, 0.6041], ["O", 0.861, 0.6773, 0.965], ["Sr", 0.0287, 0.58, 0.6409], ["Si", 0.2344, 0.2198, 0.7291], ["O", 0.6868, 0.4148, 0.8011], ["O", 0.9706, 0.8189, 0.7305], ["O", 0.3565, 0.6971, 0.6033], ["O", 0.3452, 0.7425, 0.7487], ["N", 0.3192, 0.7822, 0.6511], ["N", 0.2449, 0.2895, 0.9197], ["O", 0.9258, 0.5856, 0.7559], ["Si", 0.7176, 0.7664, 0.773], ["N", 0.3162, 0.3885, 0.9713], ["O", 0.4792, 0.9016, 0.8634], ["N", 0.3858, 0.222, 0.7275], ["O", 0.8925, 0.3803, 0.7095], ["Sr", 0.5318, 0.4416, 0.8333], ["O", 0.09, 0.3763, 0.7776], ["Si", 0.2213, 0.3695, 0.636], ["O", 0.0595, 0.5859, 0.8398], ["Sr", 0.3166, 0.1753, 0.8879], ["Si", 0.0306, 0.94, 0.858], ["Si", 0.1387, 0.128, 0.6722], ["N", 0.4666, 0.9871, 0.6079], ["Sr", 0.6324, 0.1635, 0.8784], ["N", 0.9983, 0.7093, 0.9194], ["O", 0.24, 0.0996, 0.6004], ["O", 0.9775, 0.9872, 0.6711], ["Sr", 0.8793, 0.6407, 0.8141], ["O", 0.1045, 0.0866, 0.7473], ["O", 0.8801, 0.1248, 0.8264], ["O", 0.299, 0.6343, 0.8594], ["Sr", 0.4657, 0.5551, 0.9291], ["Sr", 0.0296, 0.3112, 0.9182], ["O", 0.9188, 0.3115, 0.642], ["O", 0.7218, 0.6517, 0.7521], ["O", 0.2076, 0.4915, 0.6541], ["O", 0.3745, 0.3943, 0.6419], ["Si", 0.9769, 0.3233, 0.6117], ["O", 0.2739, 0.3686, 0.7457], ["Sr", 0.117, 0.5408, 0.7371], ["Si", 0.4245, 0.7342, 0.7748], ["Sr", 0.9429, 0.2328, 0.6852], ["Si", 0.4804, 0.147, 0.9501], ["Si", 0.2478, 0.4042, 0.7774], ["O", 0.7888, 0.3106, 0.9165], ["N", 0.6354, 0.2958, 0.9609], ["O", 0.6624, 0.8162, 0.9592], ["O", 0.8694, 0.1746, 0.5978], ["O", 0.431, 0.8198, 0.8014], ["N", 0.6961, 0.5319, 0.6508], ["Sr", 0.061, 0.1014, 0.8007], ["Si", 0.7465, 0.3786, 0.712], ["O", 0.8724, 0.9104, 0.7695], ["O", 0.4362, 0.6516, 0.6827], ["O", 0.4311, 0.7471, 0.9078], ["O", 0.1801, 0.799, 0.606], ["O", 0.0697, 0.1093, 0.8561], ["Sr", 0.8634, 0.5285, 0.8896], ["Si", 0.8242, 0.9189, 0.6864], ["O", 0.7008, 0.8606, 0.6048], ["O", 0.2932, 0.3138, 0.7964], ["O", 0.6964, 0.6584, 0.9056], ["O", 0.235, 0.0642, 0.6628], ["Si", 0.3383, 0.8243, 0.6176], ["N", 0.5785, 0.719, 0.8635], ["Sr", 0.6262, 0.9673, 0.9327], ["O", 0.1395, 0.7632, 0.9647], ["Si", 0.8071, 0.6386, 0.6748], ["O", 0.4694, 0.1022, 0.9181], ["O", 0.4829, 0.0076, 0.9638], ["O", 0.6989, 0.717, 0.8033], ["Si", 0.2436, 0.2333, 0.951], ["O", 0.9677, 0.4556, 0.5991], ["O", 0.3692, 0.5684, 0.782], ["Si", 0.6978, 0.5171, 0.6168], ["Sr", 0.4712, 0.4363, 0.6872], ["Sr", 0.8207, 0.3356, 0.7785], ["O", 0.751, 0.6084, 0.8554], ["Sr", 0.2654, 0.8257, 0.8353], ["Si", 0.4516, 0.748, 0.8749], ["O", 0.0765, 0.5072, 0.8904], ["N", 0.1721, 0.2294, 0.699], ["O", 0.5685, 0.5286, 0.6023], ["O", 0.1896, 0.6394, 0.6942], ["Si", 0.5106, 0.1836, 0.7192], ["Si", 0.2951, 0.6449, 0.671], ["Si", 0.9491, 0.9542, 0.7389], ["Sr", 0.2459, 0.8309, 0.9169], ["Si", 0.983, 0.6512, 0.9506], ["O", 0.8199, 0.1939, 0.96], ["Si", 0.7947, 0.3259, 0.949], ["Sr", 0.8871, 0.8467, 0.9302], ["N", 0.1467, 0.3603, 0.6056], ["Sr", 0.0419, 0.9072, 0.6254], ["O", 0.5931, 0.7976, 0.764], ["O", 0.8739, 0.1586, 0.8803], ["O", 0.6666, 0.362, 0.6055], ["O", 0.1104, 0.2124, 0.6481], ["N", 0.8453, 0.9766, 0.7182]]}, "definitions": "The barrier for holes is the channel's valence edge less the insulator's, and that for electrons is the insulator's conduction edge less the channel's. By our own rule, the glass's valence edge passes over one filled level for every 20 anions, which in oxides usually puts it 0.2 to 0.7 eV under the highest, and with nitrogen can put it further. Its conduction edge passes over up to as many empty levels that are spread over fewer than ten atoms.", "notes_on_the_results": {"known_limit": "Against 12 measured cases on GaN and SiC, ten of this method's conduction edges were within about 0.8 eV, as often high as low. MgO's was about 3 eV too low, and that of an oxide of Al and Ti 1.5 eV too high. So a change in the barrier for electrons between insulators was no better than predicting none. "}, "run_times": ["r²SCAN and HSE06 on the channel's crystal (4 atoms): 11 s on 16 vCPUs (Intel Xeon).", "melt, quench and vibrations of the glass with PET-MAD, 6 runs (109 atoms): 3,058 to 3,167 s each on 4 vCPUs (AMD EPYC).", "r²SCAN relaxation of the glass in the DFT code, 6 runs (109 atoms): 121 to 418 s each on 16 vCPUs (AMD EPYC, Intel Xeon).", "levels of the glass in the DFT code, once with HSE06 and twice with dielectric-dependent PBE0, 6 runs (109 atoms): 290 to 366 s each on 16 vCPUs (Intel Xeon).", "melt and quench of the insulator on the channel with PET-MAD, 10 runs (294 atoms): 834 to 1,782 s each on 16 vCPUs (AMD EPYC, Intel Xeon).", "r²SCAN relaxation of the stack in the DFT code, 10 runs (384 atoms): 383 to 1,456 s each on 16 vCPUs (Intel Xeon)."]}